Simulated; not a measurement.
{"formula": "K3TiF6", "space_group": "P-1", "property": "refractive index and optical absorption", "method": {"name": "r²SCAN+U by independent particles, moved to HSE06's gap, without excitons, local fields, phonons or spin–orbit coupling", "program": "dft", "known_error": "We have no test on magnets, and in our tests on 54 other crystals with direct gaps over 1.2 eV, it missed the refractive index measured below the gap by 3% on average."}, "notes": ["In a magnet one shift for all transitions is crude, and those within an ion's own shell, which colour many such crystals, are missing.", "The onsets share the error of HSE06's gap. In our tests on 44 magnetic insulators of 3d metals, HSE06 missed the measured gap, mostly an edge of absorption, by 0.7 eV on average, and was usually too wide.", "Coordinates of k are in the reciprocal axes of the conventional cell.", "The remaining notes are on the crystal's structure and ground state.", "In our tests on five chlorides and bromides, the gap in r²SCAN with a U was up to 1.5 eV too narrow. We have tested no fluoride, whose gap may be several eV too narrow.", "r²SCAN+U can choose the wrong magnetic order, or give one to a crystal that really has none.", "A U can give moments to a compound with one d electron that really has none, as it does the metal SrVO₃, and VO₂, whose ions really pair."], "caution": "The crystal's structure or ground state is in some doubt; see the notes after the results.", "values": {"refractive_index_at_long_wavelengths": 1.43, "electronic_permittivity": 2.03, "refractive_index_at_589_nm": 1.43, "refractive_index_at_589_nm_by_polarisation": {"at 56° from a": 1.43, "at 39° from b": 1.43, "at 30° from c": 1.44}, "birefringence_at_long_wavelengths": 0.011, "birefringence_at_589_nm": 0.012, "abbe_number": 83, "onset_of_direct_absorption_at_1_per_μm_eV": 8.07, "onset_above_band_gap_eV": 4.7, "onset_of_direct_absorption_at_10_per_μm_eV": 8.35, "direct_absorption_at_589_nm_per_μm": 0, "efficiency_of_an_ideal_solar_cell_0.5_μm_thick_by_direct_absorption_percent": 0.0}, "structure": {"cell": {"a": 6.004, "b": 6.252, "c": 6.123, "alpha": 91.17, "beta": 117.56, "gamma": 119.03}, "sites": [["K", "1a", 0, 0, 0], ["K", "2i", 0.495, 0.2578, 0.7264], ["Ti", "1g", 0, 0.5, 0.5], ["F", "2i", 0.0437, 0.8009, 0.3683], ["F", "2i", 0.0722, 0.6807, 0.8112], ["F", "2i", 0.4453, 0.6572, 0.6806]], "relaxed_in": "r²SCAN+U (U = 1.4 eV on Ti)", "starting_structure": "a calculated one from the Open Quantum Materials Database"}, "ground_state": {"method": "r²SCAN+U", "program": "dft", "energy_above_hull_meV_per_atom": 15, "magnetic_order": "ferromagnetic", "kind_of_order_is_decided_in_this_method": false}, "notes_on_the_results": {"notes": ["Every transition is moved up by 1.31 eV, which makes the least direct gap 3.38 eV, as in HSE06. That is also its band gap.", "The transition across r²SCAN+U's least direct gap, at the zone-boundary point k = (0, 0.5, −0.5), is forbidden or nearly so: its Kane energy 2|p|²/m is under 0.01 eV. No transition at that point up to 3.0 eV higher has a mean Kane energy of 1 eV.", "Direct absorption that is under 1 per μm, but can still matter in a thick piece, begins at the least direct gap of 3.38 eV.", "Some polarisation reaches 1 per μm at 7.76 eV, and at 8.16 eV all of them do, a spread of 0.40 eV. The first polarisation lies at 29° from b and the last at 37° from c, 87° apart. In between, the strongest absorption falls back to 1.4 per μm, at 7.92 eV.", "Up to 10 eV, the mean ε₂, smoothed by 0.1 eV, has peaks of 0.98 at 8.7 eV and 1.4 at 9.3 eV.", "The remaining notes are on the crystal's structure and ground state.", "The crystal lies 15 meV per atom above another structure of this formula, one built by analogy with a form of K₃TiCl₆, in space group P2_1/c.", "The magnetic order is undecided, since the lowest states are too close to rank with confidence."]}, "run_times": {"this_property": ["HSE06 single point with band energies (10 atoms, 60 k-points, bands at 6 k-points, spin-polarised): 38 s on 16 vCPUs (AMD EPYC).", "r²SCAN+U single point with independent-particle optics (10 atoms, 210 k-points, 105-point k-mesh for the optics, 81 bands, k·p interpolation between the k-points, spin-polarised): 35 s on 16 vCPUs (AMD EPYC).", "r²SCAN+U single point with independent-particle optics (10 atoms, 210 k-points, 1 k-point for the optics, 21 empty bands, spin-polarised): 31 s on 16 vCPUs (AMD EPYC).", "Together these used 28 vCPU-minutes."]}}